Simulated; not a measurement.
{"formula": "Nb2RhCu", "space_group": "P4/mmm", "property": "plasma frequency and Fermi velocity", "method": {"name": "r²SCAN", "program": "The DFT code and BoltzTraP2 26.3.1", "known_error": "In our tests on 28 metals, its plasma frequencies missed the measured ones by 13% in the median and were mostly too high, most of all in the magnets Fe and FeSn, at 1.7 and 2.6 times the measured."}, "notes": ["BoltzTraP2 interpolated the bands from 294 irreducible k-points. The sums over the Fermi surface are at 300 K, without spin–orbit coupling. The plasma frequency is Drude's, unscreened. All electrons are taken to have one mean free path λ, which isn't calculated. Correlations that make electrons heavier are left out."], "values": {"plasma_frequency_eV": 6.24, "rms_fermi_velocity_1e5_m_per_s": 5.71, "resistivity_times_mean_free_path_1e-16_ohm_m2": 7.71, "lowest_plasma_frequency_eV": 6.16, "highest_plasma_frequency_eV": 6.39, "resistivity_times_mean_free_path_along_best_axis_1e-16_ohm_m2": 7.7, "resistivity_times_mean_free_path_along_worst_axis_1e-16_ohm_m2": 7.72}, "structure": {"cell": {"a": 3.909, "c": 3.966}, "sites": [["Nb", "2e", 0, 0.5, 0.5], ["Rh", "1a", 0, 0, 0], ["Cu", "1c", 0.5, 0.5, 0]], "relaxed_in": "r²SCAN", "starting_structure": "a calculated one from the Alexandria database"}, "ground_state": {"method": "r²SCAN", "program": "dft", "energy_above_hull_meV_per_atom": 66, "magnetic_order": "none"}, "notes_on_the_results": {"notes": ["The plasma frequency is 6.16 eV in the ab plane and 6.39 along c, with a root mean square of 6.24. On their own k-mesh, these sums have 0.69 states per eV and atom at the Fermi level.", "The resistivity times λ is 7.70 × 10⁻¹⁶ Ω m² in the ab plane and 7.72 along c, with a harmonic mean of 7.71."]}, "run_times": {"this_property": ["r²SCAN single point with band energies, 3 runs (4 atoms, 686 k-points): from 11 s (bands at 128 k-points) to 23 s (bands at 320 k-points) on 4 vCPUs (Intel Xeon), summing to 49 s.", "BoltzTraP2, band interpolation and Boltzmann transport, 2 runs (4 atoms, 5 bands): 9 s (128 irreducible k-points) and 10 s (294 irreducible k-points) on 4 vCPUs (AMD EPYC).", "Together these used 4.5 vCPU-minutes."]}}